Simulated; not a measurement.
{"formula": "Sb2O3", "space_group": "Fd-3m", "property": "relaxed structure and ground state", "method": {"name": "PBEsol", "program": "VASP 6.6.1", "in_general": "The crystal is relaxed with density functional theory in VASP, a plane-wave PAW code, using PBEsol, a GGA functional, with spin. DFT starts from a learned potential's guess (PET-MAD or PET-OMat) where that lies near the starting structure, and from the starting structure too where the guess goes far. A few collinear magnetic orders are tried wherever a moment survives, and the relaxation keeps the starting symmetry unless such an order lowers it. All this is at 0 K, for perfectly ordered crystals, without zero-point energy, spin–orbit coupling, a Hubbard U or long-range dispersion forces. VASP gives the energies, forces and stresses, and our own optimiser moves the atoms and the cell, with the stress corrected for the finite cutoff."}, "values": {"volume_Å3_per_atom": 16.94, "density_g_per_cm3": 5.72, "formation_energy_eV_per_atom": -1.318, "band_gap_eV": 2.96, "least_direct_gap_eV": 3.21, "magnetic_order": "none"}, "structure": {"origin_choice": 2, "cell": {"a": 11.065}, "sites": [["Sb", "32e", 0.2419, 0.2419, 0.2419], ["O", "48f", 0.3157, 0.125, 0.125]], "relaxed_in": "PBEsol", "starting_structure": "a measured one from the Crystallography Open Database", "before_relaxation": {"space_group": "Fd-3m", "origin_choice": 2, "cell": {"a": 11.152}, "sites": [["Sb", "32e", 0.2397, 0.2397, 0.2397], ["O", "48f", 0.3113, 0.125, 0.125]]}}, "measured": ["Measured at an unlisted temperature: a = 11.152 Å (Svensson, Acta Crystallographica B, 1975; COD 9007609). The relaxed volume is 2.3% smaller. In the measured cell, the relaxed fractional coordinates put every atom within 0.05 Å of its measured place."], "notes_on_the_results": {"notes": ["Relaxed Sb₂O₃: space group Fd-3m, 20 atoms in the primitive cell, 16.94 Å³ per atom, 5.72 g/cm³", "Neighbours: Sb has 6 O (3 at 2.00 and 3 at 2.85 Å) [SbO₃ trigonal pyramid]. O has 4 Sb (2 at 2.00 and 2 at 2.85 Å, the nearest two 132° apart). The shortest Sb–Sb distance is 3.66 Å.", "The strongest bonds, judged by their lengths, form separate Sb₄O₆ groups, and the shortest contact between those is Sb–O at 2.85 Å.", "Formation energy: −1.318 eV per atom, from rhombohedral Sb (space group R-3m) and O₂ molecules.", "Magnetism: no moments survive from a start with parallel spins.", "Band gap (PBEsol): 2.96 eV, indirect, from a point near k = (0.62, 0.62, 0) to Γ. The least direct gap is 3.21 eV, at Γ. Here k is in the reciprocal axes of the conventional cell."]}, "run_times": {"this_calculation": ["VASP, PBEsol single point (20 atoms, 16 k-points, spin-polarised, light settings): 54 s on 32 vCPUs (AMD EPYC).", "The learned potential PET-OMat, finite-difference Hessian to precondition DFT's relaxation, 2 runs (20 atoms): 8 to 10 s each on 4 vCPUs (Intel Xeon).", "VASP, PBEsol relaxation, 2 runs (20 atoms): 2.5 min (16 k-points, 5 steps) and 3.0 min (4×4×4 k-mesh, 3 steps) on 32 vCPUs (AMD EPYC).", "VASP, PBEsol single point with band energies (20 atoms, 3×3×3 k-mesh, bands at 33 k-points): 3.1 min on 32 vCPUs (AMD EPYC).", "Together these used 5.1 vCPU-hours."]}}